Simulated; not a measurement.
{"formula": "Ti2Cu4GaAl", "space_group": "P4/mmm", "property": "plasma frequency and Fermi velocity", "method": {"name": "r²SCAN", "program": "The DFT code and BoltzTraP2 26.3.1", "known_error": "In our tests on 28 metals, its plasma frequencies missed the measured ones by 13% in the median and were mostly too high, most of all in the magnets Fe and FeSn, at 1.7 and 2.6 times the measured."}, "notes": ["BoltzTraP2 interpolated the bands from 189 irreducible k-points. The sums over the Fermi surface are at 300 K, without spin–orbit coupling. The plasma frequency is Drude's, unscreened. All electrons are taken to have one mean free path λ, which isn't calculated. Correlations that make electrons heavier are left out."], "structure": {"cell": {"a": 4.221, "c": 5.976}, "sites": [["Ti", "1a", 0, 0, 0], ["Ti", "1d", 0.5, 0.5, 0.5], ["Cu", "4i", 0, 0.5, 0.2488], ["Ga", "1b", 0, 0, 0.5], ["Al", "1c", 0.5, 0.5, 0]], "relaxed_in": "r²SCAN", "starting_structure": "a calculated one from the Open Quantum Materials Database"}, "values": {"plasma_frequency_eV": 4.6, "rms_fermi_velocity_1e5_m_per_s": 5.2, "resistivity_times_mean_free_path_1e-16_ohm_m2": 12.4, "lowest_plasma_frequency_eV": 4.48, "highest_plasma_frequency_eV": 4.84, "resistivity_times_mean_free_path_along_best_axis_1e-16_ohm_m2": 11.4, "resistivity_times_mean_free_path_along_worst_axis_1e-16_ohm_m2": 12.9}, "ground_state": {"method": "r²SCAN", "program": "dft", "energy_above_hull_meV_per_atom": 9, "magnetic_order": "none"}, "notes_on_the_results": {"notes": ["The plasma frequency is 4.48 eV in the ab plane and 4.84 along c, with a root mean square of 4.60. On their own k-mesh, these sums have 0.40 states per eV and atom at the Fermi level.", "The resistivity times λ is 12.9 × 10⁻¹⁶ Ω m² in the ab plane and 11.4 along c, with a harmonic mean of 12.4."]}, "run_times": {"this_property": ["r²SCAN single point with band energies, 2 runs (8 atoms, 392 k-points): 10 s (bands at 75 k-points) and 11 s (bands at 189 k-points) on 4 vCPUs (AMD EPYC).", "r²SCAN single point with band energies (8 atoms, 392 k-points, bands at 320 k-points): 10 s on 16 vCPUs (AMD EPYC).", "BoltzTraP2, band interpolation and Boltzmann transport, 2 runs (8 atoms, 5 bands): 4 s (75 irreducible k-points) and 4 s (189 irreducible k-points) on 4 vCPUs (AMD EPYC).", "Together these used 4.6 vCPU-minutes."]}}